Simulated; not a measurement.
{"material": "GaN/In₀.₁₈₇₅Al₀.₈₁₂₅N on In₀.₁₈₇₅Al₀.₈₁₂₅N(0001)", "family": "junctions of wurtzite nitrides and oxides", "design": {"substrate": "In0.1875Al0.8125N", "face": "0001", "first": "GaN", "second": "In0.1875Al0.8125N"}, "junction": "GaN/In₀.₁₈₇₅Al₀.₈₁₂₅N on In₀.₁₈₇₅Al₀.₈₁₂₅N(0001)", "substrate": "In0.1875Al0.8125N", "face": "0001", "method": "VASP 6.6.1, with our DFT code for larger cells. Each layer is strained to the substrate's lattice and relaxed in r²SCAN+rVV10. Its band edges are HSE06's, plus the shift that spin–orbit coupling gives the valence edge in r²SCAN. A superlattice of the two, relaxed in r²SCAN, lines them up. An alloy's conduction edge is the centre of its lowest unfolded valley. For the second layer, our DFT code then relaxed the small cell and several random ones of 256 atoms in r²SCAN+rVV10, under the same strain, and calculated their levels in HSE06. The random cells' mean edges take the place of the small cell's. They are lined up with that cell by the mean potential at their atoms. The two programs' energies are matched at the small cell's highest filled and lowest empty levels, and our DFT code's unfolded weights are scaled to match VASP's in the small cell. The superlattice, the spin–orbit shift and the structures that are shown are the small cell's.", "check_against_measurements": {"summary": "Against ten measured wurtzite junctions, all with GaN or ZnO as one side, changes in the barrier for holes were worse than predicting none. That comes from ScAlN on GaN, which missed a second-hand value (Jin et al., 2020, as quoted by Lonergan et al., 2026) by 0.79 eV. Our DFT code gives the same barrier within 0.01, and the cause is unchecked. Scandium was left out of these rules after that was seen. The other nine missed by 0.07 on average, where their measured barriers average only 0.11 and none is over 0.25, so they miss the bar too. Of four barriers for electrons, two came out at about half the measured value, and one at over twice it. Larger barriers are unchecked, and the gaps weren't scored.", "properties": {"barrier for electrons": {"bar": "missed, with only four measured junctions against the six needed, which were 0.18 eV off on barriers that average 0.33", "least_change_taken_as_resolved": "0.35 eV"}, "barrier for holes": {"bar": "missed, with an error in a change of 0.25 eV, or 0.09 without one junction with scandium, where predicting no change has 0.17 and the bar is half of that", "least_change_taken_as_resolved": "0.35 eV"}}, "failed": {"barrier for holes, counting one junction with scandium, which was then left out of the family": "an error in a change of 0.25 eV, against a bar of 0.09 and 0.17 for predicting no change"}}, "limits": "The atoms are at rest and the interfaces abrupt. Each layer is taken as coherent and uniform, whether or not it could be grown so. This method's gaps are mostly too small, by up to about 0.3 eV in cubic III–V compounds, 0.5 in cubic II–VI ones and 0.9 in ZnO, so it can close a narrow gap that is really open. On this polar face the layers' polarisation gives them fields. The barriers are the steps at the interfaces, without those. In the second layer, the small cell lines indium up in a chain, which tends to lift and split its top valence levels. That is why the edges are from larger cells. The splitting and the structures that are shown, the superlattice's too, have the chain, and aren't the random alloy's. The random cells' standard errors are only from the scatter between them, and their edges aren't known to have converged with their size. In the second layer, the highest level of some random cells is a tail state with little of Γ's weight, and their band itself lies lower. The line-up is the mean over two cuts of the alloy's cell, of which the first is shown. The check against measurements was made without the larger cells, so it doesn't test that step.", "definition": "A barrier is the step in energy that a carrier meets in passing from the first layer into the second, as the mean of the superlattice's two interfaces. For electrons it is the second layer's conduction edge less the first's, and for holes the first layer's valence edge less the second's.", "barriers_eV": {"HSE06": {"electrons": 0.303, "holes": 0.378}, "HSE06 with spin–orbit coupling": {"electrons": 0.303, "holes": 0.383}}, "alignment_as_calculated": "of type I, with both carriers in the first layer, though its smaller barrier is near enough to zero for the method's error to change the type", "fields_along_0001_in_the_superlattices_layers_MV_per_cm": [-1.7, 2.5], "first_layer": {"material": "GaN", "cell": "four atoms", "unstrained_a_by_Vegards_law_A": 3.182, "mean_strain_in_plane_percent": 0.06, "strain_along_growth_axis_percent": -0.04, "mean_tensile_stress_in_plane_GPa": 0.3, "mean_bond_lengths_A": {"Ga–N": 1.947}, "band_gap_eV": {"HSE06": 3.221, "HSE06 with spin–orbit coupling": 3.219}, "HSE06_valleys_above_conduction_edge_eV": {"Γ": [0.0], "U": [2.19, 2.19, 2.19], "K": [3.12], "M": [3.14, 3.14, 3.14]}, "r2SCAN_splitting_of_top_two_valence_bands_eV": 0.004, "structure_before_relaxing": {"cell_A": [[3.184, 0.0, 0.0], [-1.592, 2.757, 0.0], [0.0, 0.0, 5.179]], "symbols": ["Ga", "N", "Ga", "N"], "positions_A": [[-0.0, 1.838, 1.295], [-0.0, 1.838, 3.237], [1.592, 0.919, 3.884], [1.592, 0.919, 0.647]]}, "structure_after_relaxing": {"cell_A": [[3.184, 0.0, 0.0], [-1.592, 2.757, 0.0], [0.0, 0.0, 5.179]], "symbols": ["Ga", "N", "Ga", "N"], "positions_A": [[0.0, 1.838, 1.29], [0.0, 1.838, 3.242], [1.592, 0.919, 3.879], [1.592, 0.919, 0.652]]}}, "second_layer": {"material": "In0.1875Al0.8125N", "cell": "one special quasirandom structure of 32 atoms, and 12 random cells of 256 for its edges", "unstrained_a_by_Vegards_law_A": 3.184, "mean_strain_in_plane_percent": 0.0, "strain_along_growth_axis_percent": 0.36, "mean_tensile_stress_in_plane_GPa": 0.6, "mean_bond_lengths_A": {"Al–N": 1.908, "In–N": 2.102}, "band_gap_eV": {"HSE06": 3.901, "HSE06 with spin–orbit coupling": 3.905}, "standard_errors_of_the_random_cells_mean_eV": {"valence_edge": 0.02, "conduction_edge": 0.005, "gap": 0.024}, "small_cells_HSE06_valleys_above_its_own_conduction_edge_eV": {"Γ": [0.0], "U": [1.66, 1.72, 1.66], "K": [2.12], "M": [2.47, 2.54, 2.47]}, "small_cells_r2SCAN_splitting_of_top_two_valence_bands_by_strain_and_its_low_symmetry_eV": 0.315, "small_cells_own_highest_level_above_the_valence_edge_eV": 0.241, "structure_before_relaxing": {"cell_A": [[6.368, 0.0, 0.0], [-3.184, 5.515, 0.0], [0.0, 0.0, 10.22]], "symbols": ["In", "N", "Al", "N", "Al", "N", "Al", "N", "Al", "N", "Al", "N", "Al", "N", "Al", "N", "In", "N", "Al", "N", "Al", "N", "Al", "N", "Al", "N", "In", "N", "Al", "N", "Al", "N"], "positions_A": [[-0.0, 1.838, 1.278], [-0.0, 1.838, 3.194], [1.592, 0.919, 3.832], [1.592, 0.919, 0.639], [-0.0, 1.838, 6.388], [-0.0, 1.838, 8.304], [1.592, 0.919, 8.942], [1.592, 0.919, 5.749], [-1.592, 4.596, 1.278], [-1.592, 4.596, 3.194], [-0.0, 3.677, 3.832], [-0.0, 3.677, 0.639], [-1.592, 4.596, 6.388], [-1.592, 4.596, 8.304], [-0.0, 3.677, 8.942], [-0.0, 3.677, 5.749], [3.184, 1.838, 1.278], [3.184, 1.838, 3.194], [4.776, 0.919, 3.832], [4.776, 0.919, 0.639], [3.184, 1.838, 6.388], [3.184, 1.838, 8.304], [4.776, 0.919, 8.942], [4.776, 0.919, 5.749], [1.592, 4.596, 1.278], [1.592, 4.596, 3.194], [3.184, 3.677, 3.832], [3.184, 3.677, 0.639], [1.592, 4.596, 6.388], [1.592, 4.596, 8.304], [3.184, 3.677, 8.942], [3.184, 3.677, 5.749]]}, "structure_after_relaxing": {"cell_A": [[6.368, 0.0, 0.0], [-3.184, 5.515, 0.0], [0.0, 0.0, 10.257]], "symbols": ["In", "N", "Al", "N", "Al", "N", "Al", "N", "Al", "N", "Al", "N", "Al", "N", "Al", "N", "In", "N", "Al", "N", "Al", "N", "Al", "N", "Al", "N", "In", "N", "Al", "N", "Al", "N"], "positions_A": [[-0.0, 1.835, 1.304], [-0.0, 1.837, 3.46], [1.604, 0.892, 3.935], [1.575, 0.777, 0.467], [-0.0, 1.844, 6.386], [-0.0, 1.853, 8.302], [1.584, 0.904, 8.872], [1.595, 0.896, 5.845], [-1.573, 4.613, 1.197], [-1.462, 4.684, 3.131], [0.0, 3.719, 3.865], [0.0, 3.802, 0.558], [-1.577, 4.589, 6.455], [-1.581, 4.584, 8.329], [0.0, 3.688, 8.918], [-0.0, 3.697, 5.79], [3.184, 1.817, 1.25], [3.184, 1.693, 3.382], [4.764, 0.892, 3.935], [4.793, 0.777, 0.467], [3.184, 1.821, 6.449], [3.184, 1.839, 8.351], [4.784, 0.904, 8.872], [4.773, 0.896, 5.845], [1.573, 4.613, 1.197], [1.462, 4.684, 3.131], [3.184, 3.721, 3.875], [3.184, 3.819, 0.589], [1.577, 4.589, 6.455], [1.581, 4.584, 8.329], [3.184, 3.696, 8.912], [3.184, 3.676, 6.002]]}}, "superlattice_before_relaxing": {"cell_A": [[6.368, 0.0, 0.0], [-3.184, 5.515, 0.0], [0.0, 0.0, 30.922]], "symbols": ["Ga", "N", "Ga", "N", "Ga", "N", "Ga", "N", "Ga", "N", "Ga", "N", "Ga", "N", "Ga", "N", "Ga", "N", "Ga", "N", "Ga", "N", "Ga", "N", "Ga", "N", "Ga", "N", "Ga", "N", "Ga", "N", "Ga", "N", "Ga", "N", "Ga", "N", "Ga", "N", "Ga", "N", "Ga", "N", "Ga", "N", "Ga", "N", "In", "N", "Al", "N", "Al", "N", "Al", "N", "Al", "N", "Al", "N", "Al", "N", "Al", "N", "In", "N", "Al", "N", "Al", "N", "Al", "N", "Al", "N", "In", "N", "Al", "N", "Al", "N", "In", "N", "Al", "N", "Al", "N", "Al", "N", "In", "N", "Al", "N", "Al", "N", "In", "N"], "positions_A": [[0.0, 1.838, 1.29], [-0.0, 1.838, 3.242], [1.592, 0.919, 3.879], [1.592, 0.919, 0.652], [0.0, 1.838, 6.469], [-0.0, 1.838, 8.421], [1.592, 0.919, 9.058], [1.592, 0.919, 5.831], [0.0, 1.838, 11.648], [-0.0, 1.838, 13.6], [1.592, 0.919, 14.237], [1.592, 0.919, 11.01], [-1.592, 4.596, 1.29], [-1.592, 4.596, 3.242], [-0.0, 3.677, 3.879], [0.0, 3.677, 0.652], [-1.592, 4.596, 6.469], [-1.592, 4.596, 8.421], [-0.0, 3.677, 9.058], [0.0, 3.677, 5.831], [-1.592, 4.596, 11.648], [-1.592, 4.596, 13.6], [-0.0, 3.677, 14.237], [0.0, 3.677, 11.01], [3.184, 1.838, 1.29], [3.184, 1.838, 3.242], [4.776, 0.919, 3.879], [4.776, 0.919, 0.652], [3.184, 1.838, 6.469], [3.184, 1.838, 8.421], [4.776, 0.919, 9.058], [4.776, 0.919, 5.831], [3.184, 1.838, 11.648], [3.184, 1.838, 13.6], [4.776, 0.919, 14.237], [4.776, 0.919, 11.01], [1.592, 4.596, 1.29], [1.592, 4.596, 3.242], [3.184, 3.677, 3.879], [3.184, 3.677, 0.652], [1.592, 4.596, 6.469], [1.592, 4.596, 8.421], [3.184, 3.677, 9.058], [3.184, 3.677, 5.831], [1.592, 4.596, 11.648], [1.592, 4.596, 13.6], [3.184, 3.677, 14.237], [3.184, 3.677, 11.01], [0.0, 1.835, 16.841], [0.0, 1.837, 18.997], [1.604, 0.892, 19.472], [1.575, 0.777, 16.004], [0.0, 1.844, 21.923], [0.0, 1.853, 23.839], [1.584, 0.904, 24.409], [1.595, 0.896, 21.382], [-1.573, 4.613, 16.734], [-1.462, 4.684, 18.667], [0.0, 3.719, 19.401], [0.0, 3.802, 16.095], [-1.577, 4.589, 21.992], [-1.581, 4.584, 23.866], [0.0, 3.688, 24.455], [0.0, 3.697, 21.327], [3.184, 1.817, 16.786], [3.184, 1.693, 18.919], [4.764, 0.892, 19.472], [4.793, 0.777, 16.004], [3.184, 1.821, 21.986], [3.184, 1.839, 23.888], [4.784, 0.904, 24.409], [4.773, 0.896, 21.382], [1.573, 4.613, 16.734], [1.462, 4.684, 18.667], [3.184, 3.721, 19.411], [3.184, 3.819, 16.126], [1.577, 4.589, 21.992], [1.581, 4.584, 23.866], [3.184, 3.696, 24.448], [3.184, 3.676, 21.539], [0.0, 1.835, 27.098], [0.0, 1.837, 29.254], [1.604, 0.892, 29.729], [1.575, 0.777, 26.261], [-1.573, 4.613, 26.991], [-1.462, 4.684, 28.924], [0.0, 3.719, 29.658], [0.0, 3.802, 26.352], [3.184, 1.817, 27.043], [3.184, 1.693, 29.176], [4.764, 0.892, 29.729], [4.793, 0.777, 26.261], [1.573, 4.613, 26.991], [1.462, 4.684, 28.924], [3.184, 3.721, 29.668], [3.184, 3.819, 26.383]]}, "superlattice_after_relaxing": {"cell_A": [[6.368, 0.0, 0.0], [-3.184, 5.515, 0.0], [0.0, 0.0, 30.922]], "symbols": ["Ga", "N", "Ga", "N", "Ga", "N", "Ga", "N", "Ga", "N", "Ga", "N", "Ga", "N", "Ga", "N", "Ga", "N", "Ga", "N", "Ga", "N", "Ga", "N", "Ga", "N", "Ga", "N", "Ga", "N", "Ga", "N", "Ga", "N", "Ga", "N", "Ga", "N", "Ga", "N", "Ga", "N", "Ga", "N", "Ga", "N", "Ga", "N", "In", "N", "Al", "N", "Al", "N", "Al", "N", "Al", "N", "Al", "N", "Al", "N", "Al", "N", "In", "N", "Al", "N", "Al", "N", "Al", "N", "Al", "N", "In", "N", "Al", "N", "Al", "N", "In", "N", "Al", "N", "Al", "N", "Al", "N", "In", "N", "Al", "N", "Al", "N", "In", "N"], "positions_A": [[-0.0, 1.837, 1.263], [-0.0, 1.836, 3.23], [1.587, 0.918, 3.889], [1.591, 0.89, 0.647], [-0.0, 1.833, 6.474], [0.0, 1.836, 8.418], [1.594, 0.921, 9.042], [1.588, 0.919, 5.836], [0.0, 1.85, 11.612], [0.0, 1.858, 13.565], [1.587, 0.908, 14.159], [1.595, 0.925, 10.994], [-1.57, 4.592, 1.344], [-1.58, 4.592, 3.282], [-0.0, 3.662, 3.905], [-0.0, 3.69, 0.607], [-1.595, 4.594, 6.457], [-1.593, 4.599, 8.407], [0.0, 3.679, 9.028], [-0.0, 3.669, 5.847], [-1.593, 4.593, 11.601], [-1.594, 4.587, 13.542], [0.0, 3.699, 14.201], [0.0, 3.681, 10.973], [3.184, 1.801, 1.318], [3.184, 1.819, 3.266], [4.781, 0.918, 3.889], [4.777, 0.89, 0.647], [3.184, 1.836, 6.457], [3.184, 1.837, 8.406], [4.774, 0.921, 9.042], [4.78, 0.919, 5.836], [3.184, 1.852, 11.627], [3.184, 1.862, 13.586], [4.781, 0.908, 14.159], [4.773, 0.925, 10.994], [1.57, 4.592, 1.344], [1.58, 4.592, 3.282], [3.184, 3.666, 3.872], [3.184, 3.671, 0.836], [1.595, 4.594, 6.457], [1.593, 4.599, 8.407], [3.184, 3.676, 9.028], [3.184, 3.672, 5.827], [1.593, 4.593, 11.601], [1.594, 4.587, 13.542], [3.184, 3.709, 14.224], [3.184, 3.678, 10.973], [0.0, 1.838, 16.879], [-0.0, 1.839, 19.028], [1.603, 0.896, 19.505], [1.578, 0.773, 16.065], [-0.0, 1.846, 21.939], [-0.0, 1.856, 23.841], [1.585, 0.905, 24.405], [1.594, 0.898, 21.401], [-1.57, 4.616, 16.795], [-1.459, 4.687, 18.709], [-0.0, 3.72, 19.438], [-0.0, 3.812, 16.158], [-1.578, 4.591, 22.004], [-1.58, 4.586, 23.865], [-0.0, 3.691, 24.452], [-0.0, 3.698, 21.346], [3.184, 1.817, 16.835], [3.184, 1.695, 18.957], [4.765, 0.896, 19.505], [4.79, 0.773, 16.065], [3.184, 1.823, 21.999], [3.184, 1.841, 23.887], [4.783, 0.905, 24.405], [4.774, 0.898, 21.401], [1.57, 4.616, 16.795], [1.459, 4.687, 18.709], [3.184, 3.724, 19.44], [3.184, 3.826, 16.21], [1.578, 4.591, 22.004], [1.58, 4.586, 23.865], [3.184, 3.7, 24.445], [3.184, 3.679, 21.555], [0.0, 1.837, 27.07], [0.0, 1.837, 29.21], [1.602, 0.891, 29.679], [1.576, 0.777, 26.245], [-1.574, 4.614, 26.972], [-1.464, 4.68, 28.893], [-0.0, 3.716, 29.616], [-0.0, 3.806, 26.335], [3.184, 1.821, 27.018], [3.184, 1.695, 29.138], [4.766, 0.891, 29.679], [4.792, 0.777, 26.245], [1.574, 4.614, 26.972], [1.464, 4.68, 28.893], [3.184, 3.72, 29.646], [3.184, 3.822, 26.364]]}, "run_times": ["r²SCAN+rVV10 relaxation of the 32-atom cell in our DFT code (32 atoms): 14 s on 16 vCPUs (AMD EPYC).", "HSE06 levels of the 32-atom cell in our DFT code (32 atoms): 18 s on 16 vCPUs (AMD EPYC).", "r²SCAN+rVV10 relaxation of a random cell of 256 atoms in our DFT code, 12 runs (256 atoms): 108 to 180 s each on 32 vCPUs (AMD EPYC, Intel Xeon).", "HSE06 levels of a random cell of 256 atoms in our DFT code, 12 runs (256 atoms): 11 to 18 s each on one H200."]}